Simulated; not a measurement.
{"formula": "Tl2MnAs2S5", "space_group": "Cmce", "property": "altermagnetism and spin splitting", "method": {"name": "r²SCAN", "program": "dft", "known_error": "Its classing of a given order agreed with a second analysis for all 137 antiferromagnets in our tests, so it is as sure as the calculated order and structure."}, "notes": ["The values leave out spin–orbit coupling.", "The remaining notes are on the crystal's structure and ground state.", "r²SCAN can choose the wrong magnetic order, or give one to a crystal that really has none."], "caution": "Some of these results are doubtful; see the notes after them.", "structure": {"cell": {"a": 15.489, "b": 7.672, "c": 16.892}, "sites": [["Tl", "8d", 0.1474, 0, 0], ["Tl", "8f", 0, 0.0931, 0.1785], ["Mn", "8e", 0.25, 0.1503, 0.25], ["As", "16g", 0.1158, 0.0288, 0.6071], ["S", "8f", 0, 0.1598, 0.3807], ["S", "16g", 0.1354, 0.1039, 0.7355], ["S", "16g", 0.2195, 0.171, 0.3984]], "relaxed_in": "r²SCAN", "starting_structure": "a measured one from the Crystallography Open Database"}, "values": {"is_altermagnet": false, "largest_spin_moment_within_a_sphere_μB": 4.33, "best_other_order_less_best_altermagnet_meV_per_magnetic_atom": -0.2}, "ground_state": {"method": "r²SCAN", "program": "dft", "energy_above_hull_meV_per_atom": 6, "magnetic_order": "antiferromagnetic"}, "notes_on_the_results": {"notes": ["In the calculated order, spins are opposed in all of the Mn–Mn pairs at 3.84 Å. The real crystal's pattern can be another.", "It isn't an altermagnet, since an inversion takes one spin's atoms to the other's, which makes the two spins' bands the same at every k-point. Of the orders that were searched, the best altermagnet lies within 0.5 meV per Mn of it, which is too close to rank. That compares the best order of each sort on the structure and k-points of the search's rougher runs, and so leaves out what each gains by relaxing. The two oppose about the same shares of the near pairs of spins, so a list of orders by those shares may show them as one.", "The remaining notes are on the crystal's structure and ground state.", "Without a U, the gap in r²SCAN of a compound with moments on an open d shell can be several times too narrow."]}}